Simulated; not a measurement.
{"property": "how strain changes a point defect's energies", "host": "C11b MoSi2", "formula": "MoSi2", "defect": "Ir on a site of Mo", "symbol": "Ir_Mo", "method": "Plane-wave PAW DFT, in a supercell of 108 sites with 6×6×4 k-points, Methfessel–Paxton smearing of 0.2 eV and the defect's own symmetry, at 0 K and without vibrations, dispersion or spin–orbit coupling. It started on that site and was rattled and relaxed, and no other site was searched. PBEsol relaxed the atoms to 0.005 eV/Å without strain, and to 0.01 at each strain of the series. r²SCAN and RPBE each moved the atoms again, without strain. Each method has its own lattice and elastic constants, and its cutoff's middle is 390 eV in PBEsol, 570 eV in r²SCAN and 390 eV in RPBE. Each relaxed cell was searched for lower electronic states of that symmetry. A strained one starts from the unstrained structure and magnetic order, so another form may come lower under strain. Dipoles come from the stress less the perfect supercell's, averaged over the defect's own symmetry.", "known_error": "On about 4×4×4 k-points the main method (PBEsol, or RPBE in Fe, Co and Ni) missed 63 measured volumes of solutes and vacancies in elemental metals by just over 25% of their mean size on average, with every clear sign right, which narrowly fails a mark that was set beforehand. It was worst in iron and for both vacancies that were checked, whose contractions came out about twice the measured ones. No compound was checked. The series' departures from straight lines depend on the k-mesh, and are unsure.", "definitions": "Strain and stress are positive in tension. The conventional cell's a lies along x and its b in the plane of x and y, and tensors are listed as xx, yy, zz, yz, xz and xy. The elastic dipole is minus the formation energy's slope in the strain, with the atoms' chemical potentials fixed. The relaxation volume is that energy's slope in the pressure, where 1 Å³ is 6.24 meV/GPa. It's the crystal's change of volume at a fixed number of sites. An atom's listed neighbours are only its nearest, and may leave out bonds that are over about a tenth longer. Under biaxial strain the crystal is a film on the named plane with a free face, and under uniaxial stress a bar along the named direction with free sides, both by linear elasticity.", "notes": ["In this host the slopes under biaxial strain or uniaxial stress may depend on the k-mesh. In three of eight repeats on a finer k-mesh in non-cubic metals, a single defect's slope under biaxial strain or uniaxial stress moved by 12 to 17%, while its volume held."], "host_crystal": {"space_group": "I4/mmm", "a_b_c_Å": {"PBEsol": [3.19, 3.19, 7.82], "r²SCAN": [3.202, 3.202, 7.818], "RPBE": [3.231, 3.231, 7.904]}, "volume_per_atom_Å3": {"PBEsol": 13.27, "r²SCAN": 13.36, "RPBE": 13.75}, "bulk_modulus_GPa": {"PBEsol": 219, "r²SCAN": 218, "RPBE": 198}, "elastic_constants_in_PBEsol_GPa": {"C11": 416, "C12": 121, "C13": 95, "C33": 523, "C44": 206, "C66": 201}}, "structure_in_PBEsol": {"point_group_within_0.04_Å": "4/mmm", "in_words": "One Ir has 10 Si at 2.63 to 2.65 Å, and lies on a site of Mo, which in the perfect crystal has 10 neighbours at a mean 2.60 Å.", "nearest_atoms_Å": ["Ir 0.00 0.00 0.00", "Si 1.62 -1.62 -1.30", "Si 1.62 -1.62 1.30", "Si -1.62 1.62 -1.30", "Si -1.62 1.62 1.30", "Si -1.62 -1.62 -1.30", "Si -1.62 -1.62 1.30", "Si 1.62 1.62 -1.30", "Si 1.62 1.62 1.30", "Si 0.00 0.00 2.65", "Si 0.00 0.00 -2.65"]}, "Bader_charges_and_volumes_in_PBEsol": "Ir -1.29 e and 19.1 Å³; the perfect host's Mo +0.04 e and 14.7 Å³; the perfect host's Si -0.02 e and 12.6 Å³", "elastic_dipole_eV": {"PBEsol": [1.0, 1.0, -4.5, 0.0, 0.0, 0.0], "r²SCAN": [1.1, 1.1, -5.9, 0.0, 0.0, 0.0], "RPBE": [1.3, 1.3, -3.9, 0.0, 0.0, 0.0]}, "relaxation_volume_Å3": {"PBEsol": -0.4, "r²SCAN": -0.6, "RPBE": -0.2}, "slopes_of_the_formation_energy": {"meV_per_%_of_biaxial_strain": {"(0 0 1)": {"PBEsol": -37, "r²SCAN": -42, "RPBE": -40}}, "meV_per_%_of_strain_under_uniaxial_stress": {"[1 0 0]": {"PBEsol": -14, "r²SCAN": -16, "RPBE": -15}}}, "agreement_of_the_methods": "Each of the defect's volumes and slopes has 3 methods. Of the 2 that aren't close to zero, they agree on every sign, and their range is a median 13% of the largest size. With PBEsol on 8×8×6 k-points, the relaxation volume of the defect is -0.5 Å³ against -0.4, which differs by 0% of the host's volume per atom. Its dipole's components change by up to 0.1 eV and its principal values by 0.1, of at most 4.5.", "series_in_PBEsol": {"hydrostatic_pressure": {"volume_change_%": [-1.5, 0.0, 1.5], "pressure_GPa": [3.39, 0.0, -3.16], "defect": {"change_in_formation_energy_meV": [-9, 0, 7], "mean_distance_from_Ir_to_its_10_nearest_Si_Å": [2.623, 2.636, 2.648]}}, "biaxial_strain_on_(0 0 1)": {"strain_%": [-2.0, -1.0, 0.0, 1.0, 2.0], "stress_GPa": [-10.84, -5.22, 0.0, 4.82, 9.27], "volume_change_per_unit_strain": 1.64, "defect": {"change_in_formation_energy_meV": [46, 31, 0, -44, -100], "mean_distance_from_Ir_to_its_10_nearest_Si_Å": [2.612, 2.624, 2.636, 2.647, 2.659]}}, "uniaxial_stress_along_[1 0 0]": {"strain_%": [-1.0, 0.0, 1.0], "stress_GPa": [-3.78, 0.0, 3.65], "volume_change_per_unit_strain": 0.61, "defect": {"change_in_formation_energy_meV": [-5, 0, -33], "mean_distance_from_Ir_to_its_10_nearest_Si_Å": [2.63, 2.636, 2.639]}}}, "run_times": ["PBEsol relaxation, in the DFT code (108 atoms): 14 s on 32 vCPUs (AMD EPYC).", "PBEsol relaxation and search for lower states of the perfect supercell, in the DFT code, 2 runs (108 atoms): 67 to 79 s each on 32 vCPUs (AMD EPYC).", "PBEsol relaxation and search for lower states, in the DFT code, 2 runs (108 atoms): 202 to 260 s each on 32 vCPUs (Intel Xeon).", "PBEsol relaxations and searches for lower states under strain of the perfect supercell, in the DFT code, 3 runs (108 atoms): 133 to 243 s each on 32 vCPUs (AMD EPYC).", "PBEsol relaxations and searches for lower states under strain, in the DFT code, 3 runs (108 atoms): 227 to 1,092 s each on 32 vCPUs (AMD EPYC, Intel Xeon).", "r²SCAN relaxation and search for lower states of the perfect supercell, in the DFT code (108 atoms): 177 s on 32 vCPUs (AMD EPYC).", "r²SCAN relaxation and search for lower states, in the DFT code (108 atoms): 343 s on 32 vCPUs (AMD EPYC).", "RPBE relaxation and search for lower states of the perfect supercell, in the DFT code (108 atoms): 75 s on 32 vCPUs (AMD EPYC).", "RPBE relaxation and search for lower states, in the DFT code (108 atoms): 169 s on 32 vCPUs (Intel Xeon)."]}